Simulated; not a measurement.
{"formula": "Ti6NSe2", "space_group": "C2/m", "property": "plasma frequency and Fermi velocity", "method": {"name": "r²SCAN", "program": "The DFT code and BoltzTraP2 26.3.1", "known_error": "In our tests on 28 metals, its plasma frequencies missed the measured ones by 13% in the median and were mostly too high, most of all in the magnets Fe and FeSn, at 1.7 and 2.6 times the measured."}, "notes": ["BoltzTraP2 interpolated the bands from 3140 irreducible k-points. The sums over the Fermi surface are at 300 K, without spin–orbit coupling. The plasma frequency is Drude's, unscreened. All electrons are taken to have one mean free path λ, which isn't calculated. Correlations that make electrons heavier are left out."], "structure": {"cell": {"a": 10.227, "b": 3.289, "c": 7.814, "beta": 91.18}, "sites": [["Ti", "4i", 0.0435, 0, 0.7386], ["Ti", "4i", 0.3605, 0, 0.5581], ["Ti", "4i", 0.3733, 0, 0.9574], ["N", "2a", 0, 0, 0], ["Se", "4i", 0.2542, 0, 0.2465]], "relaxed_in": "r²SCAN", "starting_structure": "a calculated one from the Alexandria database"}, "values": {"plasma_frequency_eV": 2.44, "rms_fermi_velocity_1e5_m_per_s": 2.59, "resistivity_times_mean_free_path_1e-16_ohm_m2": 23.0, "lowest_plasma_frequency_eV": 2.22, "highest_plasma_frequency_eV": 2.66, "resistivity_times_mean_free_path_along_best_axis_1e-16_ohm_m2": 19.1, "resistivity_times_mean_free_path_along_worst_axis_1e-16_ohm_m2": 28.2}, "ground_state": {"method": "r²SCAN", "program": "dft", "energy_above_hull_meV_per_atom": 45, "magnetic_order": "none"}, "notes_on_the_results": {"notes": ["The plasma frequency is 2.66 eV along b, 2.41 at 22° from the normal to the ab plane and 2.22 at 15° from [10−1], with a root mean square of 2.44. On their own k-mesh, these sums have 0.49 states per eV and atom at the Fermi level.", "The resistivity times λ is 19.1 × 10⁻¹⁶ Ω m² along b, 23.3 at 22° from [101] and 28.2 at 7° from [10−1], with a harmonic mean of 23.0."]}, "run_times": {"this_property": ["r²SCAN single point with band energies, 8 runs (9 atoms, 400 k-points): from 13 s (bands at 157 k-points) to 63 s (bands at 1,570 k-points) on 16 vCPUs (Intel Xeon), summing to 3.3 min.", "BoltzTraP2, band interpolation and Boltzmann transport, 4 runs (9 atoms): from 4 s (7 bands, 157 irreducible k-points) to 44 s (8 bands, 3,140 irreducible k-points) on 4 vCPUs (AMD EPYC), summing to 60 s.", "Together these used 57 vCPU-minutes."]}}